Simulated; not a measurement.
{"formula": "FeSi", "space_group": "P2_13", "property": "sound speeds, the Debye temperature, and rough estimates of the thermal conductivity", "method": {"name": "Christoffel's equation for sound, starting from the crystal as relaxed in PBEsol", "program": "dft", "run_in": "PBEsol", "by_quantity": ["Debye temperature, longitudinal speed of sound, transverse speed of sound: PBEsol, from the elastic constants"], "in_general": "The elastic constants, from strained cells in the ground state's own method, give the speeds and the Debye temperature. Cahill's model gives the conductivity of a glass, and Slack's formula a rough one for the crystal, with no scattering calculated and the anharmonicity guessed from Poisson's ratio. In our test on 51 measured crystals, with r²SCAN's elastic constants, Slack's was typically off by a factor of 2.6, either way. The ground state's own program gives the stresses. Our own scripts fit the elastic constants to them, and apply the published formulas."}, "values": {"longitudinal_sound_speed_of_a_polycrystal_in_km/s": 8.24, "shear_sound_speed_of_a_polycrystal_in_km/s": 4.85, "Debye_mean_of_the_sound_speeds_in_km/s": 5.37, "highest_sound_speed_in_any_direction_in_km/s": 8.39, "lowest_sound_speed_in_any_direction_in_km/s": 4.58, "acoustic_impedance_of_a_polycrystal_in_MRayl": 53.8, "Debye_temperature_from_the_elastic_constants_in_K": 726, "least_lattice_thermal_conductivity_at_300_K_by_Cahill's_model_in_W/(m_K)": 1.5, "lattice_thermal_conductivity_at_300_K_by_Slack's_formula_in_W/(m_K)": 46.2}, "structure": {"cell": {"a": 4.403}, "sites": [["Fe", "4a", 0.1131, 0.1131, 0.1131], ["Si", "4a", 0.409, 0.409, 0.409]], "relaxed_in": "PBEsol", "starting_structure": "a calculated one from the Materials Project"}, "notes_on_the_results": {"notes": ["Sound, from the elastic constants by the DFT code's PBEsol: in a polycrystal 8.24 km/s lengthwise and 4.85 in shear, from a bulk modulus of 239 GPa, a shear modulus of 153 GPa and a density of 6.53 g/cm³. Its acoustic impedance is 53.8 MRayl.", "The three waves' speeds in km/s are 8.04, 5.04 and 5.04 along a. Over all directions they range from 4.58 to 8.39.", "Debye temperature: 726 K, from a mean speed of 5.37 km/s, which is over the single crystal's directions and weights the slowest waves most.", "Cahill's model gives 1.50 W/(m K) at 300 K for the conductivity that its lattice would have as a glass, which is roughly the least that it could have.", "Slack's formula gives 46 W/(m K) at 300 K, for 8 atoms in the primitive cell and a Grüneisen parameter of 1.43, which is only guessed from Poisson's ratio, 0.24. No scattering of phonons was calculated."]}, "run_times": {"this_calculation": ["PBEsol relaxation in a fixed cell for the elastic constants, 2 runs (8 atoms, 15×15×15 k-mesh): 2.0 min (4 steps) and 2.3 min (5 steps) on 16 vCPUs (Intel Xeon)."]}}